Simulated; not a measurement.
{"formula": "AcAuSbH", "space_group": "P3m1", "property": "Bader charges", "method": {"name": "r²SCAN, with Bader's analysis of the density", "program": "our DFT code", "known_error": "In our tests on over 100 crystals, our DFT code's and VASP's mean charges of an element differed by 0.01 e in the median, and by about 0.3 e at most, in perchlorates, where our DFT code's match a calculation with all the electrons."}, "notes": ["A Bader charge is not an oxidation state: in a salt it's usually smaller, and in an alloy it also counts how the atoms share the space.", "Our own script averages the atoms' charges, and gives any maximum of the density on a bond between two like atoms of a non-metal or metalloid to those atoms.", "The values leave out spin–orbit coupling.", "The remaining notes are on the crystal's structure and ground state.", "With spin–orbit coupling a gap in r²SCAN is usually too narrow, so it needn't be nearer the real one than the gap without."], "caution": "The crystal's structure or ground state is in some doubt; see the notes after the results.", "values": {"mean_charges_e": {"Ac": 1.88, "Au": -0.81, "Sb": -0.65, "H": -0.41}, "mean_basin_volumes_Å3": {"Ac": 25.6, "Au": 25.4, "Sb": 31.8, "H": 7.2}}, "structure": {"cell": {"a": 4.639, "c": 4.831}, "sites": [["Ac", "1a", 0, 0, 0], ["Au", "1b", "1/3", "2/3", 0.4103], ["Sb", "1c", "2/3", "1/3", 0.5557], ["H", "1b", "1/3", "2/3", 0.0407]], "relaxed_in": "r²SCAN", "starting_structure": "a calculated one from the Alexandria database"}, "ground_state": {"method": "r²SCAN", "program": "our DFT code", "energy_above_hull_meV_per_atom": 0, "magnetic_order": "none"}, "notes_on_the_results": {"notes": ["The remaining notes are on the crystal's structure and ground state.", "Without spin–orbit coupling, a narrow gap in r²SCAN of a compound of Sb, Te, Hg or Tl can be too wide as well as too narrow."]}, "run_times": {"this_property": ["Our DFT code, r²SCAN single point with Bader charges (4 atoms, 486 k-points): 17 s on 4 vCPUs (Intel Xeon)."]}}